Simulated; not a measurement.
{"defect": "interstitial H", "place": "7.3 Å into the Ge from interface 1, the (001) interface of Ge under Si", "stack": "Ge on Si(001)", "series": ["interstitial H in a stack of Ge on Si(001), by its depth at interface 1, the (001) interface of Ge under Si"], "model": "The clean cell has 240 atoms and is 12.2 × 12.2 Å in the plane. It repeats 17 Å of Ge and 16 Å of Si, with no vacuum. The cell is a coherent (001) superlattice of 17 Å of Ge and 16 Å of Si, with Si's r²SCAN lattice constant in the plane (a = 5.444 Å). The Ge is compressed by 4.1%. It was built from the ideal lattices, and r²SCAN relaxed its atoms and its period.", "method": "Plane-wave PAW DFT in our DFT code, with waves that fade out about a cutoff of 510 eV and end at 561, the one k-point (¼, ¼, ¼) and 0.01 eV of Gaussian smearing. The meta-GGA r²SCAN and the screened hybrid HSE06 each relaxed all the atoms, at a fixed lattice. The learned potential PET-MAD, which knows no charge, relaxed 64 starts near this site and proposed 16 forms. Rough neutral single points, and then the relaxed states' orbitals, suggested which charges could be stable with the Fermi level between about -0.2 and 1.1 eV on HSE06's scale below. No charge past ±4 was tried, nor past ±2 in a cell that differs from the clean one only by an O atom or an added H. r²SCAN relaxed the likeliest forms, and some that were built by rule, with the charge +1, 0 or −1. In each charge that it held, it also relaxed any new form among the lowest two that another learned potential found from those forms and 32 or more distortions. That search had two rounds, whose starts and forms are counted together, repeats included. The second had more and other distortions, and handed up to twice as many forms to r²SCAN. HSE06 relaxed the lowest of them and further starts, with the charge +1, 0 or −1. Each charge's lowest state was then solved again, in every functional, with a free spin and a search for lower electronic states. A charge counts only if it stays at the defect. Its periodic images are removed by this study's own solution of Komsa and Pasquarello's model, with a Gaussian charge and a fitted dipole between layers of calculated permittivity, lined up at the far atoms. As a check, HSE06 relaxed each state again in a cell of twice the area, without that search. A layer's band edges are calculated apart, in the same functional on a k-mesh, and lined up by the potential at its inner atoms. They are the bulk material's, and lack a thin layer's confinement, though a monolayer's are those of the lone sheet. A crystal's have r²SCAN's shift from spin–orbit coupling, which nothing else has, and a glass's lie in the tails of its bands. No energy has vibrations or temperature.", "known_errors": "Against 10 measured levels of dangling bonds at Si and SiC under SiO₂, HSE06 was 0.58 eV off on average (28% of the gap). That failed our check, as it did no better between like cases than predicting no change. On Si its +1/0 levels were on average 0.31 eV too low (28%), and its 0/−1 levels 0.13 eV too high (12%). On SiC those of a C adatom over a second-layer C, which may not be the measured centre, were 2.01 eV too high (62%). Against 46 measured levels of main-group defects in bulk crystals, placed in the middle of such stacks' channels, HSE06 gave a value for 43, and was 0.13 eV off on average (7% of the gap). That missed our marks, but beat predicting no change between like cases. Against 24 measured levels of transition metals placed likewise, HSE06 was 0.18 eV off on average (13% of the gap). That passed our check. Against 7 measured valence offsets of heterojunctions, HSE06 was 0.12 eV off on average (23% of their size). That missed our marks, but beat predicting no change between like cases. HSE06's isotropic hyperfine couplings were a median of 22% from 9 measured ones. That missed our marks, but beat predicting no change between like cases. This stack's HSE06 barrier for holes from Ge into Si, as a mean over its interfaces, is 0.19 eV (24%) over the median of 2 laboratories' measurements. A 4×4 k-mesh moved r²SCAN's formation energies of seven defects by up to 0.03 eV (about 1%) in a stack on Si that is 12 Å wide, and a Si vacancy's by 0.18 eV (about 5%) in one of 11 Å. The search for forms had one round unless the method says two, and it can miss a lower one, above all in a glass. After one round, a harder search put some charge over 0.1 eV lower in r²SCAN in 18 of 70 random defects, by 0.55 eV on average (19% of those formation energies) and up to 1.3. After two, a third round did so in 8 of 50 others, by 0.47 eV on average (23% of those formation energies) and up to 1.0. A state with fewer than two unpaired electrons had our DFT code's light search for lower electronic states, and its standard one lowered none of 180 such states. In 139 defects, VASP's r²SCAN levels on the same structures differed by 0.02 eV on average (0.8% of the first layer's HSE06 gap).", "notes": ["In a cell of twice the area, charge 0 didn't stay at the defect or gave no result, so it may be bound only by the small cell.", "In HSE06 the conduction band of Si reaches into the gap of Ge, to 0.16 eV, so a level or a Fermi level over that lies in that band.", "At a level outside the gap of Ge, one of the two charges would in time give its carrier to those bands. It stays at the defect here, since this thin cell's gap is wider or its own atoms hold it."], "conventions": "Edges, levels and orbitals count from each functional's own valence edge of Ge, where that layer comes nearest to the defect. A formation energy has the Fermi level there, and exchanges atoms with H₂ molecules. Atoms keep their numbers in the clean stack. The near atoms' places count from the defect's centre, with z across the layers. Each is at its periodic image nearest that, so a bond may cross the cell's edge. An IAO charge is an atom's charge in our DFT code's intrinsic atomic orbitals. A distortion includes any shift of whole layers against each other, which so small a cell can exaggerate.", "band_edges_eV": {"HSE06": {"Ge": {"valence": 0.0, "conduction": 0.45}, "Si": {"valence": -0.96, "conduction": 0.16}}, "HISS": {"Ge": {"valence": 0.0, "conduction": 0.66}, "Si": {"valence": -1.03, "conduction": 0.38}}, "TASK": {"Ge": {"valence": 0.0, "conduction": 0.56}, "Si": {"valence": -0.94, "conduction": 0.07}}, "r²SCAN": {"Ge": {"valence": 0.0, "conduction": 0.18}, "Si": {"valence": -0.9, "conduction": -0.15}}, "G₀W₀ from HSE06, in the bulk crystal, on HSE06's scale, with no like correction to the defect's levels": {"known_error": "G₀W₀'s edges aren't shown to be better than the hybrids'.", "Ge": {"valence": -0.54, "conduction": 0.08}, "Si": {"valence": -1.51, "conduction": -0.11}}}, "lowest held charges as the Fermi level rises through the gap of Ge": {"HSE06": ["+1", "−1"], "HISS": ["+1", "−1"], "TASK": ["−1"], "r²SCAN": ["−1"]}, "charge_transition_levels": [{"charges": "+1/0", "eV": {"HSE06": 0.25, "HISS": 0.45, "TASK": 0.19}, "against Ge": {"in the gap": ["HSE06", "HISS", "TASK"]}, "in_HSE06": {"both_charges_can_be_the_lowest": false, "from the edges of Ge, eV": {"over_valence": 0.25, "under_conduction": 0.2}, "from the edges of Si, eV": {"over_valence": 1.21, "under_conduction": -0.08}, "at the fixed atoms of charge 0": {"vertical_level_eV": 0.23, "relaxation_energy_eV": 0.02}}}, {"charges": "+1/−1", "eV": {"HSE06": 0.0, "HISS": 0.22, "TASK": -0.03, "r²SCAN": -0.17}, "against Ge": {"in the gap": ["HSE06", "HISS"], "under the valence edge": ["TASK", "r²SCAN"]}, "in_HSE06": {"both_charges_can_be_the_lowest": true, "mass_weighted_distortion_angstrom_root_u": 9.0, "note": "The two charges differ in their bonds, so the distortion and any relaxation energy include that rebonding, which may have a barrier.", "from the edges of Ge, eV": {"over_valence": 0.0, "under_conduction": 0.45}, "from the edges of Si, eV": {"over_valence": 0.96, "under_conduction": 0.16}, "eV in a cell of twice the area": 0.01}}, {"charges": "0/−1", "eV": {"HSE06": -0.25, "HISS": -0.01, "TASK": -0.25}, "against Ge": {"under the valence edge": ["HSE06", "HISS", "TASK"]}, "in_HSE06": {"both_charges_can_be_the_lowest": false, "note": "The two charges differ in their bonds, so the distortion and any relaxation energy include that rebonding, which may have a barrier.", "from the edges of Ge, eV": {"over_valence": -0.25, "under_conduction": 0.69}, "from the edges of Si, eV": {"over_valence": 0.71, "under_conduction": 0.41}}}], "U = E(q+1) + E(q−1) − 2E(q), in eV, by q": {"0": {"HSE06": -0.5, "HISS": -0.47, "TASK": -0.43}}, "charge_states": [{"charge": "+1", "formation_energy_eV": {"HSE06": 1.79, "HISS": 1.68, "r²SCAN": 1.92}, "in_HSE06": {"net_spin_moment_mu_B": 0, "atoms": [{"atom": "H241", "bonds_angstrom": {"Ge76": 1.635, "Ge70": 1.636}, "bond_angles_degrees": [179.9], "iao_charge": -0.1}, {"atom": "Ge70", "bonds_angstrom": {"H241": 1.636, "Ge53": 2.4, "Ge60": 2.4, "Ge72": 2.408}, "bond_angles_degrees": [96.7, 102.4, 102.4, 112.8, 118.8, 118.8], "iao_charge": 0.18, "iao_charge_in_the_clean_stack": 0.0}, {"atom": "Ge76", "bonds_angstrom": {"H241": 1.635, "Ge85": 2.4, "Ge86": 2.4, "Ge61": 2.408}, "bond_angles_degrees": [96.6, 102.5, 102.5, 112.7, 118.7, 118.8], "iao_charge": 0.18, "iao_charge_in_the_clean_stack": 0.0}], "new_bonds_angstrom": {"Ge70–H241": 1.64, "Ge76–H241": 1.64}, "broken_bonds_angstrom": {"Ge70–Ge76": 3.27}, "largest_move_of_a_host_atom_angstrom": {"within 5 Å": 0.43, "beyond": 0.07}, "included_correction_for_periodic_images_eV": 0.04, "near_atoms_angstrom": {"H241": [0.0, 0.0, 0.0], "Ge76": [-0.41, 1.24, 0.98], "Ge70": [0.41, -1.24, -0.98], "Ge61": [-0.94, 2.81, -0.77], "Ge72": [0.94, -2.81, 0.77], "Ge86": [1.58, 1.57, 2.27], "Ge60": [-1.58, -1.57, -2.27], "Ge53": [2.21, -0.31, -2.27], "Ge85": [-2.21, 0.31, 2.27], "Ge73": [3.36, 2.13, 0.73], "Ge65": [-3.36, -2.13, -0.72], "Ge63": [3.97, 0.29, -0.72], "Ge75": [-3.97, -0.29, 0.72], "Ge56": [0.93, 3.34, -2.2], "Ge90": [-0.93, -3.34, 2.2], "Ge51": [-2.76, 2.12, -2.2], "Ge82": [2.76, -2.12, 2.2]}}, "change of HSE06's formation energy in a cell of twice the area, eV": 0.0}, {"charge": "0", "formation_energy_eV": {"HSE06": 2.04, "HISS": 2.13}, "in_HSE06": {"net_spin_moment_mu_B": 1, "atoms": [{"atom": "H241", "bonds_angstrom": {"Ge76": 1.654, "Ge70": 1.654}, "bond_angles_degrees": [179.9], "iao_charge": -0.08}, {"atom": "Ge70", "bonds_angstrom": {"H241": 1.654, "Ge53": 2.385, "Ge60": 2.387, "Ge72": 2.407}, "bond_angles_degrees": [95.4, 102.8, 103.2, 113.7, 118.2, 118.5], "iao_charge": 0.09, "iao_charge_in_the_clean_stack": 0.0}, {"atom": "Ge76", "bonds_angstrom": {"H241": 1.654, "Ge85": 2.385, "Ge86": 2.388, "Ge61": 2.407}, "bond_angles_degrees": [95.3, 102.8, 103.3, 113.8, 118.2, 118.4], "iao_charge": 0.09, "iao_charge_in_the_clean_stack": 0.0}], "new_bonds_angstrom": {"Ge70–H241": 1.65, "Ge76–H241": 1.65}, "broken_bonds_angstrom": {"Ge70–Ge76": 3.31}, "largest_move_of_a_host_atom_angstrom": {"within 5 Å": 0.45, "beyond": 0.09}, "hirshfeld_spins": {"Ge70": 0.11, "Ge76": 0.11}, "hyperfine_couplings_MHz": [{"atom": "Ge76", "isotope": "Ge-73", "isotropic": -35.2, "principal_values": [-49.5, -28.2, -28.0]}, {"atom": "Ge70", "isotope": "Ge-73", "isotropic": -33.8, "principal_values": [-48.1, -26.7, -26.6]}, {"atom": "H241", "isotope": "H-1", "isotropic": -31.4, "principal_values": [-39.8, -39.5, -14.9]}, {"atom": "Ge85", "isotope": "Ge-73", "isotropic": 1.5, "principal_values": [1.3, 1.6, 1.7]}], "included_correction_for_periodic_images_eV": 0.0, "near_atoms_angstrom": {"H241": [0.0, 0.0, 0.0], "Ge76": [-0.42, 1.24, 1.01], "Ge70": [0.42, -1.24, -1.01], "Ge61": [-0.94, 2.8, -0.75], "Ge72": [0.93, -2.8, 0.75], "Ge60": [-1.57, -1.59, -2.28], "Ge86": [1.57, 1.59, 2.28], "Ge53": [2.22, -0.33, -2.28], "Ge85": [-2.22, 0.32, 2.28], "Ge73": [3.35, 2.12, 0.73], "Ge65": [-3.35, -2.13, -0.73], "Ge63": [3.96, 0.29, -0.73], "Ge75": [-3.96, -0.29, 0.73], "Ge56": [0.93, 3.33, -2.19], "Ge90": [-0.93, -3.33, 2.19], "Ge51": [-2.75, 2.11, -2.19], "Ge82": [2.75, -2.12, 2.19]}}}, {"charge": "−1", "formation_energy_eV": {"HSE06": 1.79, "HISS": 2.12, "r²SCAN": 1.58}, "in_HSE06": {"net_spin_moment_mu_B": 0, "atoms": [{"atom": "H241", "bonds_angstrom": {"Ge72": 1.693}, "iao_charge": -0.19}], "new_bonds_angstrom": {"Ge72–H241": 1.69}, "largest_move_of_a_host_atom_angstrom": {"within 5 Å": 0.52, "beyond": 0.1}, "included_correction_for_periodic_images_eV": 0.03, "near_atoms_angstrom": {"Ge70": [0.23, -0.84, -0.78], "Ge76": [-0.33, 0.93, 0.75], "Ge72": [1.3, -2.61, 0.42], "Ge61": [-0.92, 2.75, -0.72], "Ge53": [2.11, -0.28, -2.19], "Ge86": [1.53, 1.52, 2.19], "Ge85": [-2.12, 0.29, 2.23], "Ge60": [-1.57, -1.52, -2.21], "H241": [2.64, -2.17, -0.52], "Ge90": [-0.68, -3.27, 2.07], "Ge75": [-3.93, -0.3, 0.74], "Ge63": [3.95, 0.29, -0.72], "Ge73": [3.36, 2.12, 0.73], "Ge65": [-3.36, -2.15, -0.71], "Ge56": [0.91, 3.34, -2.2], "Ge51": [-2.75, 2.13, -2.19], "Ge82": [2.79, -2.11, 2.26]}}, "change of HSE06's formation energy in a cell of twice the area, eV": 0.01}], "charges_tried_and_not_held": {"r²SCAN": {"0": "an electron lay in the stack's own empty states, wholly or in part"}}, "agreement_of_the_functionals": {"values_of_U_of_one_sign": "1 of 1", "formation_energies_of_one_sign": "3 of 3"}, "run_times": ["r²SCAN relaxation in our DFT code, 4 runs (240 to 241 atoms): 79 to 195 s each on 16 vCPUs (AMD EPYC).", "search of the defect's forms with the learned potential PET-MAD, 2 runs (241 atoms): 233 to 278 s each on 16 vCPUs (AMD EPYC).", "r²SCAN single point with a search for lower states in our DFT code (240 atoms): 116 s on 32 vCPUs (AMD EPYC).", "r²SCAN rough single points on the proposed forms in our DFT code, 4 runs (241 atoms): 174 to 254 s each on 16 vCPUs (AMD EPYC, Intel Xeon 6975P-C).", "r²SCAN relaxation in our DFT code, 3 runs (241 atoms): 126 to 257 s each on 32 vCPUs (AMD EPYC).", "r²SCAN relaxation in our DFT code, 7 runs (241 atoms): 11 to 21 s each on one H100.", "relaxations with a learned potential, and not DFT, 4 runs (241 atoms): 6 to 9 s each on one shared H100.", "r²SCAN single point with a search for lower states in our DFT code, 2 runs (241 atoms): 14 s each on one H100.", "HSE06 relaxation in our DFT code (240 atoms): 18 s on one H200.", "HSE06 single point with a search for lower states in our DFT code (240 atoms): 51 s on one H200.", "HSE06 relaxation in our DFT code, 8 runs (241 to 481 atoms): 18 to 144 s each on one H100.", "HSE06 single point with a search for lower states in our DFT code, 4 runs (241 atoms): 52 to 72 s each on one H100.", "HISS single point with a search for lower states in our DFT code, 3 runs (241 atoms): 66 to 84 s each on one H100.", "HISS single point with a search for lower states in our DFT code (240 atoms): 83 s on one H200.", "TASK single point with a search for lower states in our DFT code, 3 runs (241 atoms): 14 to 19 s each on one H100.", "TASK single point with a search for lower states in our DFT code (240 atoms): 118 s on 32 vCPUs (AMD EPYC)."]}